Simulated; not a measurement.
{"material": "amorphous SiO₂/largely crystalline HfO₂ with an oxide layer of 75% Sn and 25% Ga", "family": "dipole layers between amorphous silica and largely crystalline hafnia", "design": {"dopant": "Sn", "codopant": "Ga", "share": 25}, "added_cations_1e14_per_cm2": {"Ga": 1.81, "Sn": 5.44}, "method": "Learned potentials made this structure. NEP89 quenched the two films, and PET-MAD relaxed them, and then, with every mass set to 25 u, melted the middle of the stack at 5000 K, held it at 3200 K for 4.5 ps, cooled it to 1400 K in 9 ps and then to 100 K, and relaxed it. r²SCAN at 500 eV (PAW, Γ point, dipole correction) then relaxed it for up to 12 steps, towards 0.12 eV/Å. Atoms tagged 0 stayed where the potentials put them, and those tagged 2 moved as one body. The undoped stacks' and crystalline oxides' values were calculated beforehand in the DFT code, with the same PAW files. A threshold shift is the vacuum step of a blank, which is the same stack with a layer of HfO₂, less this stack's.", "check_against_measurements": "This method missed its check: for six elements, differences between mean shifts were 0.32 V off, where 0.25 was allowed and predicting no change gives 0.44. That supports a large change's direction, and not its size. The other quantities are unchecked. No measured shift was compared for Ga. No measured shift was compared for Sn.", "limits": "There is no silicon channel, gate metal or fixed charge, and the layer was put at the interface by hand. The potentials have no explicit long-range electrostatics. PET-MAD's energies favour large dipoles more than r²SCAN's do, so it probably exaggerates differences between layers. The slab's free faces can set its gap. The melt's height is fixed by an assumed volume for each oxide, which the added thickness mostly repeats.", "note": "This is one small glass. Its step scatters from glass to glass by 0.6 to 1.2 V, depending on the layer, so only the mean of many is a prediction. A state's shares are as the DFT code divides it among the atoms, and another division would give other shares.", "zero_of_the_shifts": "The blank only adds HfO₂ to HfO₂, which should shift nothing, yet its vacuum step lies 0.26 ± 0.05 V from that of the stack with no layer, for an unknown cause. So the zero of these shifts is unsure by about that much, and those from the blank were mostly more negative than the measured ones.", "threshold_shift_of_all_cells_V": {"mean": 0.114, "standard_error": 0.069, "cells": 120, "mean_from_the_stack_with_no_layer": 0.375}, "r2SCAN": {"vacuum_step_hafnia_less_silica_eV": -0.843, "slab_gap_eV": 2.889, "highest_filled_state_shares": {"O": 0.96, "Si": 0.0, "Hf": 0.04, "Ga": 0.0, "Sn": 0.0}, "lowest_empty_state_shares": {"O": 0.6, "Si": 0.05, "Hf": 0.01, "Ga": 0.02, "Sn": 0.32}, "threshold_shift_V": -0.775, "largest_force_left_eV_per_angstrom": 0.661, "dopants": {"Ga": {"effective_coordination_number": 3.88, "oxygen_bond_angstrom": 1.856, "share_of_its_oxygens_on_Si": 0.12, "share_of_its_oxygens_on_Hf": 0.75}, "Sn": {"effective_coordination_number": 4.62, "oxygen_bond_angstrom": 2.006, "share_of_its_oxygens_on_Si": 0.55, "share_of_its_oxygens_on_Hf": 0.32}}, "Si_O_Si_bridges": 41, "oxygens_on_one_Si": 14, "O_O_bonds": 0}, "structure_from_the_learned_potentials": {"cell_angstrom": [10.5, 10.5, 29.0], "elements": "O O O O O O Si Si O Si Si O Si Si O O O Si O O O O O Si O Si O O O O O O Si O O Si Si Si O Si O O O O Si O O O Si O O Si Si Si O Si O O O Si O Si O O O Si O O O Si O O O Hf O Hf O O Hf O O O O O Hf Hf O O O O O O Hf O Hf O O O O Hf O O O O O O Hf Hf Hf Hf O O Hf O O O Hf Hf O O O Hf O O O Hf Hf Hf O Hf O O O Hf Hf O O Hf O O O O O Hf Ga Ga O O O Sn O Sn O O Sn O Sn O O O Sn O Sn O O O O", "tags": "01001011010111000000111110000110010111011001010100001110001000111111111121122112221212221211211211112221111212112222212221212222212112111211211111111111111111111111111", "positions_angstrom": [[6.141, 8.973, 7.366], [8.948, 2.248, 13.369], [9.391, 1.949, 9.126], [10.166, 5.298, 6.32], [0.847, 7.771, 9.963], [6.963, 2.756, 8.479], [8.355, 3.194, 9.206], [8.936, 8.515, 13.377], [1.742, 6.793, 5.548], [4.29, 8.672, 10.529], [8.683, 5.002, 6.926], [8.986, 0.517, 11.203], [5.348, 1.885, 12.413], [6.005, 8.179, 12.753], [5.403, 3.307, 6.521], [3.148, 7.397, 7.725], [1.824, 9.548, 8.049], [3.17, 6.574, 6.32], [3.683, 3.306, 8.499], [4.172, 9.455, 9.116], [5.523, 9.106, 11.498], [4.243, 0.832, 13.126], [9.447, 6.136, 10.776], [3.376, 2.763, 10.057], [4.547, 7.15, 10.103], [0.199, 6.823, 6.071], [8.494, 9.266, 6.642], [4.538, 7.1, 5.592], [6.724, 8.22, 5.071], [2.426, 1.406, 10.406], [2.283, 3.913, 10.492], [7.877, 6.436, 6.705], [0.592, 8.653, 8.636], [8.158, 3.642, 10.737], [10.077, 9.801, 9.12], [9.043, 0.423, 9.596], [0.174, 7.08, 11.255], [1.32, 0.313, 15.244], [7.638, 0.006, 8.881], [8.228, 5.195, 11.265], [0.554, 9.617, 16.03], [3.407, 5.007, 6.572], [8.854, 4.558, 8.5], [1.32, 6.072, 11.84], [5.357, 8.448, 6.009], [5.506, 3.219, 13.32], [4.016, 9.436, 6.351], [7.224, 0.872, 18.124], [8.147, 7.855, 5.86], [7.968, 3.675, 6.241], [6.979, 1.038, 6.533], [7.304, 10.127, 7.354], [1.585, 4.484, 11.794], [5.385, 5.776, 10.011], [6.768, 1.119, 12.387], [4.506, 4.257, 7.488], [0.11, 7.644, 7.472], [5.345, 5.358, 8.401], [7.595, 8.03, 12.603], [3.329, 9.028, 7.8], [9.567, 7.525, 5.092], [6.842, 2.643, 6.869], [4.642, 4.74, 11.001], [9.057, 7.723, 14.755], [2.955, 9.018, 11.42], [8.361, 0.909, 12.653], [2.658, 4.22, 13.06], [4.02, 5.588, 14.83], [6.914, 5.898, 10.602], [9.633, 3.724, 13.345], [10.181, 8.154, 12.366], [8.743, 10.132, 13.587], [10.34, 3.664, 23.927], [6.729, 9.366, 18.467], [4.949, 10.45, 18.24], [10.338, 10.354, 22.402], [5.088, 9.236, 22.114], [8.134, 3.156, 16.768], [3.295, 9.341, 18.487], [5.088, 6.514, 21.915], [5.089, 3.984, 22.105], [6.836, 3.665, 23.924], [2.788, 3.648, 16.37], [8.588, 9.239, 22.109], [5.296, 1.489, 19.689], [6.838, 5.103, 22.395], [10.341, 6.47, 23.867], [10.336, 1.221, 23.879], [8.174, 5.836, 18.196], [1.587, 9.234, 22.11], [6.728, 8.152, 16.849], [9.877, 7.439, 17.302], [1.587, 7.762, 23.499], [6.927, 2.544, 20.188], [1.57, 6.693, 19.798], [8.589, 3.989, 22.113], [6.72, 5.814, 15.562], [1.36, 0.191, 13.576], [10.307, 5.62, 20.265], [8.548, 1.166, 19.74], [5.096, 1.263, 21.918], [8.588, 6.517, 21.912], [3.335, 8.91, 23.929], [6.771, 10.478, 20.334], [3.36, 0.087, 20.272], [1.252, 2.887, 18.503], [5.059, 6.453, 19.812], [1.588, 2.515, 23.503], [8.841, 7.032, 19.791], [5.088, 7.763, 23.502], [5.628, 3.007, 18.0], [9.14, 3.017, 19.122], [10.34, 5.101, 22.396], [3.339, 6.468, 23.871], [1.593, 6.511, 21.913], [10.336, 8.912, 23.926], [3.338, 10.348, 22.401], [3.047, 4.075, 18.267], [6.838, 6.471, 23.87], [6.839, 8.912, 23.927], [8.589, 1.269, 21.918], [7.397, 3.956, 18.742], [1.59, 3.982, 22.109], [6.034, 0.974, 15.436], [3.34, 3.662, 23.926], [3.339, 5.1, 22.396], [8.587, 7.767, 23.497], [5.09, 2.517, 23.5], [3.341, 1.22, 23.87], [0.024, 9.418, 18.02], [1.584, 1.262, 21.921], [6.674, 5.201, 20.239], [6.585, 7.761, 19.689], [6.838, 10.354, 22.402], [10.13, 2.569, 17.178], [0.096, 8.09, 19.869], [1.601, 5.542, 18.073], [8.589, 2.516, 23.504], [1.734, 0.072, 18.348], [10.408, 0.406, 20.289], [6.843, 1.222, 23.878], [3.276, 5.26, 20.189], [3.524, 2.558, 19.597], [1.752, 1.403, 19.831], [1.059, 6.87, 16.8], [6.666, 2.001, 16.733], [4.125, 8.549, 16.549], [2.896, 0.372, 15.729], [8.649, 9.1, 18.856], [4.623, 10.175, 15.21], [8.528, 4.876, 12.869], [5.083, 6.796, 16.123], [5.35, 6.733, 12.699], [1.461, 6.518, 15.14], [2.002, 4.671, 14.932], [4.7, 2.224, 10.94], [2.587, 0.328, 12.06], [0.623, 1.707, 15.698], [1.75, 8.068, 18.0], [10.458, 4.127, 14.712], [8.209, 6.876, 16.322], [0.264, 3.645, 12.156], [4.684, 4.958, 13.013], [4.602, 5.818, 17.883], [9.711, 0.823, 17.851], [3.521, 7.85, 19.806], [5.514, 8.742, 14.207]]}, "structure_after_r2SCAN": {"cell_angstrom": [10.5, 10.5, 29.0], "elements": "O O O O O O Si Si O Si Si O Si Si O O O Si O O O O O Si O Si O O O O O O Si O O Si Si Si O Si O O O O Si O O O Si O O Si Si Si O Si O O O Si O Si O O O Si O O O Si O O O Hf O Hf O O Hf O O O O O Hf Hf O O O O O O Hf O Hf O O O O Hf O O O O O O Hf Hf Hf Hf O O Hf O O O Hf Hf O O O Hf O O O Hf Hf Hf O Hf O O O Hf Hf O O Hf O O O O O Hf Ga Ga O O O Sn O Sn O O Sn O Sn O O O Sn O Sn O O O O", "tags": "01001011010111000000111110000110010111011001010100001110001000111111111121122112221212221211211211112221111212112222212221212222212112111211211111111111111111111111111", "positions_angstrom": [[6.141, 8.973, 7.366], [8.89, 2.372, 13.367], [9.391, 1.949, 9.126], [10.166, 5.298, 6.32], [0.918, 7.749, 9.91], [6.963, 2.756, 8.479], [8.357, 3.195, 9.208], [9.018, 8.678, 13.226], [1.742, 6.793, 5.548], [4.286, 8.645, 10.499], [8.683, 5.002, 6.926], [8.991, 0.568, 11.195], [5.339, 1.951, 12.368], [6.057, 8.167, 12.646], [5.403, 3.307, 6.521], [3.148, 7.397, 7.725], [1.824, 9.548, 8.049], [3.17, 6.574, 6.32], [3.683, 3.306, 8.499], [4.172, 9.455, 9.116], [5.546, 9.081, 11.404], [4.236, 0.828, 12.981], [9.436, 6.206, 10.753], [3.347, 2.778, 10.02], [4.501, 7.12, 10.095], [0.199, 6.823, 6.071], [8.494, 9.266, 6.642], [4.538, 7.1, 5.592], [6.724, 8.22, 5.071], [2.425, 1.394, 10.221], [2.253, 3.888, 10.528], [7.877, 6.436, 6.705], [0.592, 8.653, 8.636], [8.164, 3.675, 10.73], [10.077, 9.801, 9.12], [9.043, 0.426, 9.596], [0.192, 7.124, 11.199], [1.282, 0.474, 14.937], [7.638, 0.006, 8.881], [8.217, 5.248, 11.213], [0.502, 9.729, 15.679], [3.407, 5.007, 6.572], [8.854, 4.558, 8.5], [1.312, 6.111, 11.789], [5.357, 8.448, 6.009], [5.425, 3.276, 13.292], [4.016, 9.436, 6.351], [7.141, 1.22, 17.654], [8.147, 7.855, 5.86], [7.968, 3.675, 6.241], [6.979, 1.038, 6.533], [7.304, 10.127, 7.354], [1.567, 4.52, 11.813], [5.387, 5.782, 9.991], [6.772, 1.221, 12.292], [4.506, 4.257, 7.488], [0.11, 7.644, 7.472], [5.345, 5.358, 8.401], [7.644, 8.227, 12.523], [3.329, 9.028, 7.8], [9.567, 7.525, 5.092], [6.842, 2.643, 6.869], [4.642, 4.749, 10.973], [9.248, 7.771, 14.526], [2.964, 8.99, 11.396], [8.356, 1.025, 12.623], [2.612, 4.355, 13.079], [3.914, 5.97, 14.599], [6.939, 5.925, 10.469], [9.564, 3.856, 13.359], [10.226, 8.323, 12.183], [8.78, 10.263, 13.566], [10.244, 4.035, 23.432], [6.64, 9.73, 17.995], [4.861, 10.81, 17.735], [10.242, 10.725, 21.907], [4.992, 9.607, 21.619], [8.024, 3.456, 16.272], [3.192, 9.719, 18.063], [4.991, 6.885, 21.42], [4.993, 4.355, 21.61], [6.74, 4.036, 23.429], [2.852, 3.824, 15.956], [8.492, 9.61, 21.614], [5.188, 1.84, 19.214], [6.742, 5.474, 21.9], [10.244, 6.841, 23.372], [10.24, 1.592, 23.384], [8.114, 6.118, 17.804], [1.491, 9.605, 21.615], [6.762, 8.489, 16.399], [9.752, 7.835, 17.087], [1.491, 8.133, 23.004], [6.816, 2.9, 19.715], [1.486, 6.984, 19.199], [8.493, 4.36, 21.618], [6.696, 6.056, 15.258], [1.285, 0.304, 13.289], [10.236, 5.97, 19.719], [8.438, 1.518, 19.253], [5.0, 1.634, 21.423], [8.492, 6.888, 21.417], [3.239, 9.281, 23.434], [6.623, 10.846, 19.847], [3.29, 0.475, 19.784], [1.146, 3.283, 18.038], [4.981, 6.826, 19.355], [1.492, 2.886, 23.008], [8.791, 7.407, 19.347], [4.991, 8.134, 23.006], [5.514, 3.298, 17.501], [9.027, 3.352, 18.607], [10.244, 5.472, 21.9], [3.242, 6.839, 23.376], [1.496, 6.882, 21.418], [10.24, 9.282, 23.431], [3.242, 10.719, 21.906], [3.027, 4.438, 17.813], [6.741, 6.842, 23.375], [6.742, 9.283, 23.432], [8.493, 1.64, 21.423], [7.256, 4.276, 18.268], [1.494, 4.353, 21.614], [6.047, 1.086, 15.054], [3.243, 4.033, 23.431], [3.243, 5.471, 21.901], [8.491, 8.138, 23.002], [4.994, 2.888, 23.005], [3.244, 1.591, 23.375], [-0.082, 9.834, 17.882], [1.488, 1.633, 21.426], [6.559, 5.535, 19.762], [6.497, 8.104, 19.173], [6.742, 10.726, 21.908], [10.047, 2.913, 16.693], [0.035, 8.463, 19.546], [1.676, 5.944, 17.384], [8.492, 2.887, 23.009], [1.647, 0.488, 17.901], [10.333, 0.726, 19.772], [6.746, 1.593, 23.383], [3.146, 5.637, 19.696], [3.434, 2.942, 19.169], [1.678, 1.828, 19.356], [0.845, 7.824, 16.045], [6.574, 2.308, 16.245], [4.102, 8.779, 16.302], [2.837, 0.449, 15.451], [8.524, 9.545, 18.575], [4.603, 10.324, 14.952], [8.469, 4.979, 12.828], [5.104, 7.109, 15.758], [5.651, 6.634, 12.594], [1.354, 6.94, 14.596], [1.927, 5.13, 14.9], [4.658, 2.252, 10.905], [2.583, 0.344, 11.864], [0.585, 1.853, 15.345], [1.625, 8.458, 17.616], [10.325, 4.33, 14.762], [8.173, 7.11, 16.031], [0.222, 3.74, 12.207], [4.625, 5.029, 12.966], [4.639, 6.059, 17.475], [9.594, 1.15, 17.398], [3.45, 8.204, 19.32], [5.359, 8.698, 14.037]]}, "run_times": ["melt and quench of 2 cells with the learned potential PET-MAD, 64 runs (167 atoms): 2,105 to 6,058 s each on 4 vCPUs (AMD EPYC, Intel Xeon).", "r²SCAN relaxation, 128 runs (167 atoms): 113 to 1,350 s each on 16 vCPUs (AMD EPYC, Intel Xeon).", "HSE06 single point, 4 runs (167 atoms): 551 to 1,048 s each on 16 vCPUs (Intel Xeon)."]}